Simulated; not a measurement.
{"formula": "BaLaMg2", "space_group": "Pmm2", "property": "relaxed structure and formation energy", "method": {"name": "r²SCAN", "program": "dft", "known_error": "On alloys and other crystals with few anions or none in our tests, it missed measured formation enthalpies by 0.05 eV per atom and volumes by 1.5% on average. Its competing phases and elements may have used any of our builds. Put on one zero, their energies agreed within 0.13 meV per atom in nine of ten, but about one magnetic run in fifty ended in another state."}, "notes": ["A learned potential took the relaxation's first steps, and DFT finished it. No distortion of lower symmetry was looked for, except any that an order of spins or orbitals brings, so the crystal may be unstable against one.", "The hull is built from a list of measured and predicted phases of these elements, in the same method. Most of those were relaxed by a learned potential and then loosely by DFT, which in a few left the potential's cell as it was.", "The states at the Fermi level are averaged over about 0.1 eV.", "A label such as Mg1 counts that element's sites, in the structure's order.", "The formation energy is relative to bcc Ba, double hcp La and hcp Mg."], "values": {"formation_energy_eV_per_atom": -0.032, "energy_above_hull_meV_per_atom": 81, "cohesive_energy_eV_per_atom": 2.38, "band_gap_eV": 0.0, "states_at_fermi_level_per_eV_per_atom": 0.79, "unenhanced_sommerfeld_coefficient_mJ_per_K2_per_mol_of_atoms": 1.87, "density_g_per_cm3": 3.83, "volume_Å3_per_atom": 35.22, "magnetic_order": "none", "dimensions_of_bonding": 3, "is_polar": true, "nearest_neighbours_Å": {"La–Mg": 3.51, "Ba–Mg": 3.59}, "neighbours": {"Ba": "8 Mg (2 at 3.59, 4 at 3.60 and 2 at 3.67 Å), 2 La at 3.87 Å and 2 Ba at 3.91 Å [anticuboctahedron]", "La": "8 Mg (2 at 3.51, 4 at 3.59 and 2 at 3.75 Å), 2 Ba at 3.87 Å and 2 La at 3.91 Å [anticuboctahedron]", "Mg1": "4 La at 3.59 Å and 4 Ba (2 at 3.59 and 2 at 3.67 Å)", "Mg2": "4 La (2 at 3.51 and 2 at 3.75 Å), 4 Ba at 3.60 Å and 2 Mg at 3.75 Å"}, "lowest_mixture_of_other_formulas": [{"formula": "LaMg2", "space_group": "Fd-3m", "share_of_atoms": 0.75, "formation_energy_eV_per_atom": -0.15, "structure_is_from": "the Materials Project"}, {"formula": "Ba", "share_of_atoms": 0.25}], "energy_above_that_mixture_meV_per_atom": 81}, "structure": {"cell": {"a": 3.909, "b": 5.896, "c": 6.113}, "sites": [["Ba", "1a", 0, 0, 0], ["La", "1b", 0, 0.5, 0.4099], ["Mg", "1c", 0.5, 0, 0.5076], ["Mg", "1d", 0.5, 0.5, 0.8869]], "relaxed_in": "r²SCAN", "before_relaxation": {"source": "a calculated one from the Alexandria database", "space_group": "Pmm2", "cell": {"a": 4.038, "b": 5.907, "c": 5.939}, "sites": [["Ba", "1a", 0, 0, 0], ["La", "1b", 0, 0.5, 0.4635], ["Mg", "1c", 0.5, 0, 0.5047], ["Mg", "1d", 0.5, 0.5, 0.9518]]}}, "notes_on_the_results": {"notes": ["Another structure of this formula, one from Alexandria in space group P4/mmm, lies 42 meV per atom below the crystal. That structure has a formation energy of −0.074 eV per atom and 36.3 Å³ per atom, and is listed with 4 atoms in its primitive cell. On its own mesh of k-points, that structure's gap is zero in r²SCAN.", "No lower state came from starting with parallel or opposed spins."]}, "run_times": {"relaxation_and_ground_state": ["The learned potential PET-MAD, first guess at the structure, which DFT may not use (4 atoms): 7 s on 4 vCPUs (Intel Xeon).", "r²SCAN single point, 11 runs: from 8 s (4 atoms, 240 k-points, light settings) to 38 s (8 atoms, 120 k-points, spin-polarised, light settings) on 4 vCPUs, summing to 2.9 min.", "r²SCAN relaxation (4 atoms, 280 k-points, 7 steps): 25 s on 4 vCPUs (AMD EPYC).", "r²SCAN relaxation (4 atoms, 1,512 k-points, 6 steps): 28 s on 16 vCPUs (Intel Xeon).", "r²SCAN single point with band energies (4 atoms, 320 k-points, bands at 285 k-points): 18 s on 4 vCPUs (AMD EPYC).", "Together these used 23 vCPU-minutes."]}}